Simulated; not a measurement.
{"formula": "MgHgO2", "space_group": "C2/c", "property": "spin–orbit splittings at the band edges", "method": {"name": "r²SCAN with spin–orbit coupling", "program": "dft", "known_error": "In our tests on 11 semiconductors with no atom heavier than tellurium, r²SCAN's split-off energies were typically 5% under the measured ones (in Carrier and Wei, arXiv:cond-mat/0403409), while its gaps are usually too narrow, and its spin splittings have had only one test against measurement (Sakano et al., arXiv:1205.3005)."}, "notes": ["The bands, and so the gap, were made self-consistent with spin–orbit coupling, with no atom moved.", "The crystal has an inversion, which with time reversal keeps every level twofold, so no band's spins are split.", "Coordinates of k are in the reciprocal axes of the conventional cell.", "The remaining notes are on the crystal's structure and ground state.", "The gap in r²SCAN is typically 20 to 30% too narrow, by our tests."], "structure": {"cell": {"a": 12.471, "b": 3.141, "c": 5.713, "beta": 111.36}, "sites": [["Mg", "4c", 0.25, 0.25, 0], ["Hg", "4a", 0, 0, 0], ["O", "8f", 0.1598, 0.2361, 0.5985]], "relaxed_in": "r²SCAN", "starting_structure": "a calculated one from the Alexandria database"}, "values": {"r²SCAN_gap_without_the_coupling_eV": 2.42, "r²SCAN_gap_with_the_coupling_eV": 2.43, "valence_top_at": "zone-boundary point k = (0.5, 0.5, 0)", "conduction_bottom_at": "Γ", "valence_spin_splitting_meV": 0, "valence_spin_splitting_coefficient_α_eV_Å": 0, "conduction_spin_splitting_meV": 0, "conduction_spin_splitting_coefficient_α_eV_Å": 0}, "ground_state": {"method": "r²SCAN", "program": "dft", "energy_above_hull_meV_per_atom": 48, "magnetic_order": "none"}, "notes_on_the_results": {"notes": ["Without the coupling, neither edge is a threefold level that lies clear of the other bands, so no split-off energy is given.", "The remaining notes are on the crystal's structure and ground state.", "The crystal lies 48 meV per atom above another structure of this formula, one built by analogy with a form of CaHgO₂, in space group R-3m."]}, "run_times": {"this_property": ["r²SCAN+SOC single point with band energies (8 atoms, 80 k-points, with a search for the band edges over many further k-points): 10 s on 16 vCPUs (AMD EPYC)."]}}